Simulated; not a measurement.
{"formula": "La2NiRuO6", "space_group": "R-3", "property": "refractive index and optical absorption", "method": {"name": "r²SCAN+U by independent particles, moved to HSE06's gap, without excitons, local fields, phonons or spin–orbit coupling", "program": "dft", "known_error": "We have no test on magnets, and in our tests on 54 other crystals with direct gaps over 1.2 eV, it missed the refractive index measured below the gap by 3% on average."}, "notes": ["The onsets share the error of HSE06's gap. In our tests on 44 magnetic insulators of 3d metals, HSE06 missed the measured gap, mostly an edge of absorption, by 0.7 eV on average, and was usually too wide.", "Coordinates of k are in the reciprocal axes of the conventional cell.", "The remaining notes are on the crystal's structure and ground state.", "r²SCAN+U can choose the wrong magnetic order, or give one to a crystal that really has none.", "With a U, an order of the d orbitals can distort a crystal far more than it really does."], "caution": "Some of these results are doubtful; see the notes after them.", "structure": {"cell": {"a": 5.685, "c": 13.101}, "sites": [["La", "6c", 0, 0, 0.2512], ["Ni", "3a", 0, 0, 0], ["Ru", "3b", 0, 0, 0.5], ["O", "18f", 0.0038, 0.4223, 0.2484]], "relaxed_in": "r²SCAN+U (U = 2.4 eV on Ni)", "starting_structure": "a calculated one from the Alexandria database"}, "values": {"refractive_index_at_long_wavelengths": 2.42, "electronic_permittivity": 5.86, "refractive_index_at_589_nm": 3.88, "refractive_index_at_589_nm_by_polarisation": {"across c": 3.69, "along c": 4.24}, "birefringence_at_long_wavelengths": 0.004, "birefringence_at_589_nm": 0.559, "abbe_number": null, "onset_of_direct_absorption_at_1_per_μm_eV": 2.07, "onset_above_band_gap_eV": 0.22, "onset_of_direct_absorption_at_10_per_μm_eV": 2.08, "direct_absorption_at_589_nm_per_μm": 21, "efficiency_of_an_ideal_solar_cell_0.5_μm_thick_by_direct_absorption_percent": 10.6}, "ground_state": {"method": "r²SCAN+U", "program": "dft", "energy_above_hull_meV_per_atom": 10, "magnetic_order": "ferrimagnetic"}, "notes_on_the_results": {"notes": ["Every transition is moved up by 1.44 eV, which makes the least direct gap 2.07 eV, as in HSE06. The band gap in HSE06 is 1.85 eV, and without phonons nothing is absorbed between the two.", "The transition across r²SCAN+U's least direct gap, at a point near k = (0.35, 0.05, 1.01), is weak: its Kane energy 2|p|²/m is 0.07 eV, as a mean over polarisations (0.08 across c and 0.04 along c). No transition at that point up to 3.0 eV higher has a mean Kane energy of 1 eV. But absorption is strong just above that gap, so the transition across the least direct gap doesn't describe the edge.", "Up to 9 eV, the mean ε₂, smoothed by 0.1 eV, has peaks of 6.1 at 2.2 eV, 1.8 at 3.8 eV, 5.0 at 6.2 eV and 6.0 at 7.6 eV.", "Light of 589 nm lies above the direct gap, so the index there is the real part of a complex one, which we haven't tested and which can change fast with the wavelength. The mean index doesn't rise from 656 nm to 486, where it is 2.82 and 2.02, so it has no Abbe number.", "Sunlight (AM1.5G) offers 18.2 mA/cm² above the band gap of 1.85 eV, of which a film 500 nm thick on a mirror, with no reflection at its front, absorbs 7.5 by direct transitions. With only the radiative loss of a perfect absorber with that gap, a film's efficiency would be 10.6%. That is as uncertain as the absorption near the edge.", "The shift exceeds the gap that it corrects, so the strength of the absorption near the edge is uncertain. Where that absorption is strong, the index is uncertain too, even at long wavelengths. In a magnet one shift for all transitions is crude, and those within an ion's own shell, which colour many such crystals, are missing. r²SCAN+U misplaces the f levels of La, so the transitions from or to them are unreliable.", "HSE06 can hold up moments and open a false gap in a compound of a 4d or 5d metal that is really a metal, as many ruthenates and molybdates are.", "The remaining notes are on the crystal's structure and ground state.", "The crystal's relaxation began in space group C2/m with 10 atoms in the primitive cell, and didn't keep that symmetry, though it ended within 0.03 Å of some that it had lacked.", "The crystal lies 10 meV per atom above another structure of this formula, a measured one (COD 1530733) in space group P2_1/c.", "Against the structure on which the magnetic orders were first compared, the lowest one's relaxation strains the crystal by up to 3.3% and shifts atoms by up to 0.33 Å.", "The crystal has moments on Ru, which has no U, and in our tests on such compounds the gap in r²SCAN+U was typically a third of HSE06's.", "The ground state leaves out spin–orbit coupling, which is strong on Ru, and can change or remove the moments, and with them the order and any gap."]}, "run_times": {"this_property": ["HSE06 single point with band energies (10 atoms, 4×4×4 k-mesh, bands at 6 k-points, spin-polarised): 35 s on 16 vCPUs (AMD EPYC).", "r²SCAN+U single point with independent-particle optics (10 atoms, 7×7×7 k-mesh, 109 bands, k·p interpolation between the k-points, spin-polarised): 65 s on 16 vCPUs (AMD EPYC).", "r²SCAN+U single point with independent-particle optics (10 atoms, 7×7×7 k-mesh, 1 k-point for the optics, 48 empty bands, spin-polarised): 58 s on 16 vCPUs (AMD EPYC).", "Together these used 42 vCPU-minutes."]}}